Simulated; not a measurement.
{"formula": "CaLa4Si3O13", "space_group": "P6_3", "property": "band gap under pressure", "method": {"name": "r²SCAN, from cells of slightly less and more volume with the shape and atoms relaxed, at 0 K", "program": "dft", "known_error": "In our tests of r²SCAN on nine mostly stiff crystals without moments, the gap's dE/d ln V was on average 1.0 eV from the measured one and its dE/dP 7 meV per GPa, though a soft crystal's error per GPa can be many times that."}, "notes": ["The remaining notes are on the crystal's structure and ground state.", "The gap in r²SCAN is typically 20 to 30% too narrow, by our tests."], "structure": {"cell": {"a": 9.653, "c": 7.143}, "sites": [["Ca", "2b", "1/3", "2/3", 0.0074], ["La", "2b", "1/3", "2/3", 0.5063], ["La", "6c", 0.0141, 0.769, 0.2539], ["Si", "6c", 0.0301, 0.6268, 0.7524], ["O", "2a", 0, 0, 0.212], ["O", "6c", 0.0713, 0.7541, 0.9237], ["O", "6c", 0.1023, 0.7379, 0.5648], ["O", "6c", 0.1285, 0.5314, 0.7724], ["O", "6c", 0.1619, 0.4906, 0.2421]], "relaxed_in": "r²SCAN", "starting_structure": "a calculated one from the Materials Project"}, "values": {"gap_slope_with_pressure_meV_per_GPa": 45.7, "gap_slope_with_log_volume_eV": -5.55, "least_direct_gap_slope_with_log_volume_eV": -5.55, "hydrostatic_bulk_modulus_GPa": 121}, "ground_state": {"method": "r²SCAN", "program": "dft", "energy_above_hull_meV_per_atom": 0, "band_gap_eV": 5.26, "magnetic_order": "none"}, "notes_on_the_results": {"notes": ["With 2% less and more volume (steps of 0.02 in ln V), and the shape and atoms relaxed, the pressure changes by +2.53 and −2.32 GPa, which is a bulk modulus of 121 GPa. Each 1% of volume changes a by 0.37% and c by 0.25%.", "The r²SCAN gap changes by +112 meV when squeezed and by −110 meV when stretched, so dE/d ln V is −5.55 eV and dE/dP is 45.7 meV per GPa.", "The gap stays direct, so the least direct gap has nearly the same slope."]}, "run_times": {"this_property": ["r²SCAN relaxation in a fixed cell, 5 runs (42 atoms, 96 k-points): from 27 s (1 step) to 72 s (6 steps) on 16 vCPUs (AMD EPYC), summing to 4.2 min.", "r²SCAN single point with band energies, 3 runs (42 atoms, 36 k-points, bands at 21 k-points): 23 s each on 16 vCPUs (AMD EPYC), summing to 69 s.", "Together these used 86 vCPU-minutes."]}}